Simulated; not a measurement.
{"step": "N(CH3)3* → CH3N(CH2)CH3* + H*", "face": "θ-CuAl₂(001)", "about": "Part of a network of reactions for the thermal atomic layer deposition of CuAl2 on itself. The slab was cut from the crystal at rev-vdW-DF2's lattice (a = 6.044, c = 4.870 Å), and is 7.1 Å thick, with its lowest 55% of atoms held and Al outermost. In rev-vdW-DF2 it had the lowest surface energy of 29 endings of 9 low-index faces that aren't polar, each in its smallest cell, at chemical potentials midway between those of the film's equilibria with its two neighbouring solids. In rev-vdW-DF2's tests of this slab with Cl, CO and an adatom, a finer k-mesh than the energies' moved an energy of adsorption by up to 0.07 eV (5.8%), a wider cell (where the site was the same) by 0.02 eV (1.8%), and more held layers by 0.10 eV (8.0%), where the percentages are of those energies' mean size. The film is taken to be this form of the crystal, though it may grow in another, or be amorphous.", "method": "Plane-wave PAW DFT in our DFT code. rev-vdW-DF2 made the structures and vibrations, from starts that learned potentials proposed, and r²SCAN+rVV10, optB88-vdW and RPBE are single points on those structures. optB88-vdW is close kin to rev-vdW-DF2, so their agreement shows little, and RPBE has no dispersion, so it binds large fragments too weakly. A star marks what is adsorbed. Each fragment is alone in its cell on a clean face, where a film that grows is crowded and rough. Energies are electronic, with no zero-point energy unless they say so. The slab is Al64Cu24, with its lowest 48 atoms held, in a cell of 1.46 nm² by 25 Å, with a dipole correction. Its k-mesh is 3×3 for structures and 3×3 for energies, which are extrapolated from a Gaussian smearing of 0.2 eV. Each energy had a search for lower electronic states. rev-vdW-DF2's also tested for a magnet, and the other methods have spin only where it found one. Wavenumbers are with the slab held still, so by the reduced mass the stretch of a bond to one of its atoms is too low, by up to about half where that atom is much the lighter. Reactants and products are each at their lowest found, and apart, from runs that aren't among those timed here. Free molecules and solids were relaxed in rev-vdW-DF2 too, in cells and meshes of their own, and each method has one cutoff for them and the slab. Atoms count as bonded within 1.22 times the sum of their covalent radii plus 0.1 Å, and hollows of different stacking aren't told apart.", "search": "The learned potential PET-MAD began 18 scans and 40 guesses with the bonds half made, and refined the lowest, which it also tried at 24 other places. Another learned potential climbed from 32 copies of the lowest tops. DFT tried 3 of the lowest paths, and a lower one may exist. Moves between sites and conformers are taken to be faster than the step. One calculator jumped between all these structures, which is the likely cause of any warning on its trajectory's energy.", "known_errors": ["Against 15 barriers of small molecules on Ru, Rh, Ir and NiAl, derived from measurements (three are those of functionals that match molecular beams, one of them RPBE), the mean absolute error was 0.41 eV (46% of the mean size) in rev-vdW-DF2, 0.50 (55%) in r²SCAN+rVV10, 0.35 (39%) in optB88-vdW and 0.16 (18%) in RPBE. On average rev-vdW-DF2 put the 7 from the gas 0.56 eV (77%) too low, the 5 splittings on the surface 0.29 eV (31%) too low and the 3 recombinations 0.28 eV (22%) too high. In rev-vdW-DF2, 29 differences between them of over 0.2 eV (0.87 on average) were 58% off, and 86% had the right sign. So rev-vdW-DF2 missed our pass mark (0.2 eV and 25%, with differences under 50% off and 85% right in sign). RPBE met it. Trends between faces are barely tested. No measured case had a halogen, a precursor or a large ligand, or was on Mo or a silicide.", "A random 162 steps were searched again on PET-MAD alone, about three times as hard and from another seed. In rev-vdW-DF2 its top was over 0.1 eV lower (about 14% of a typical barrier) in 24, and that much higher in 11. Only 10 of the lower ones were converged saddles that lead to the products, and those were at most 0.5 eV lower.", "As a test of the program alone, VASP made r²SCAN+rVV10 single points on the same structures for 1099 steps of smaller fragments without spin. Its barriers differed from our DFT code's by a mean 0.004 eV (0.6% of their mean size), and by at most 0.03."], "outcome": "The top is a saddle that was converged on DFT's forces, with a negative curvature along its mode. DFT relaxations from its two sides gave the structures before and after it. Those could stop at 0.05 eV/Å, so either may be a shelf and no true minimum.", "top_above_the_reactants_eV": {"rev-vdW-DF2": 1.46, "r²SCAN+rVV10": 1.49, "optB88-vdW": 1.51, "RPBE": 1.57, "range": "0.11 eV, 7% of their mean size (0.05 eV without RPBE)"}, "top_above_the_free_molecule_eV": {"rev-vdW-DF2": 0.48, "r²SCAN+rVV10": 0.42, "optB88-vdW": 0.47, "RPBE": 1.36, "range": "0.94 eV, 138% of their mean size (0.06 eV without RPBE)", "signs": "agree"}, "reaction_energy_eV": {"rev-vdW-DF2": 0.21, "r²SCAN+rVV10": 0.3, "optB88-vdW": 0.12, "RPBE": 0.28, "range": "0.18 eV, 79% of their mean size (0.18 eV without RPBE)", "signs": "agree"}, "rates": {"about": "By transition-state theory, at kT/h over the highest in free energy of the top and the two sides, with no tunnelling, diffusion or count of equivalent paths. Where two fragments meet, a constant is per site, and is to be multiplied by both coverages. The adsorbate's atoms vibrate harmonically on a rigid slab, with imaginary modes and those under 50 cm⁻¹ raised to that, which understates the entropy of what is loosely bound.", "°C": [200, 300, 400], "forward": {"rev-vdW-DF2_zero_point_change_to_the_top_eV": -0.21, "rev-vdW-DF2_prefactor_over_the_top_at_300_°C_per_s": "2.0e+12", "log10_rate_constant_per_s": {"rev-vdW-DF2": [-1.1, 1.3, 3.0], "r²SCAN+rVV10": [-1.4, 1.0, 2.8], "optB88-vdW": [-1.7, 0.8, 2.6], "RPBE": [-2.3, 0.3, 2.1], "range": [1.2, 1.0, 0.9], "range_without_RPBE": [0.6, 0.5, 0.4]}}, "backward": {"rev-vdW-DF2_zero_point_change_to_the_top_eV": -0.04, "rev-vdW-DF2_prefactor_over_the_top_at_300_°C_per_s": "8.3e+12", "log10_rate_constant_per_s": {"rev-vdW-DF2": [0.0, 2.3, 3.9], "r²SCAN+rVV10": [0.7, 2.9, 4.4], "optB88-vdW": [-1.5, 1.0, 2.8], "RPBE": [-0.4, 1.9, 3.6], "range": [2.2, 1.9, 1.6], "range_without_RPBE": [2.2, 1.9, 1.6]}}, "from_the_gas": {"about": "Of an ideal gas that is trapped at every collision, and then either leaves or takes this step, on 15 sites a nm².", "collisions_per_site_and_s_at_10_Pa": [11000.0, 9500.0, 8800.0], "log10_chance_per_collision": {"rev-vdW-DF2": [-8.4, -7.6, -7.0], "r²SCAN+rVV10": [-7.8, -7.1, -6.6], "optB88-vdW": [-8.3, -7.5, -6.9], "RPBE": [-17.8, -15.4, -13.6], "range": [10.0, 8.3, 7.0], "range_without_RPBE": [0.6, 0.5, 0.4]}}}, "in_rev-vdW-DF2": {"apart": {"N(CH3)3*": "N to 1 Al", "CH3N(CH2)CH3*": "C to 1 Al; N to 1 Al", "H*": "H to 1 Al"}, "along_the_path": {"before": {"eV_against_the_top_on_the_structures_mesh": -1.46, "parting_C1–H4_Å": 1.1, "bonded": "N to 1 Al"}, "top": {"eV_against_the_top_on_the_structures_mesh": 0.0, "parting_C1–H4_Å": 1.51, "bonded": "C to 1 Al; H to 1 Al; N to 1 Al"}, "after": {"eV_against_the_top_on_the_structures_mesh": -1.24, "parting_C1–H4_Å": 2.56, "bonded": "C to 1 Al; H to 2 Al; N to 1 Al"}}, "at_the_top": {"bonds_to_the_slab_Å": {"C1–Al(s)": [2.38], "H4–Al(s)": [1.9], "N5–Al(s)": [2.16]}, "own_bonds_Å": {"C1–N5": 1.49, "N5–C6": 1.48, "N5–C10": 1.49}, "bader_charge_e": -0.97, "bader_charges_e": {"C1": -0.1, "N5": -1.11, "C6": 0.29, "C10": 0.28}, "work_function_eV": {"clean": 4.06, "with_it": 3.37}, "largest_move_of_a_slab_atom_Å": 0.4, "wavenumbers_cm-1": "1168i 64 99 130 183 211 268 280 345 415 430 494 583 758 875 938 983 1051 1070 1085 1159 1180 1223 1242 1380 1396 1416 1423 1431 1440 1449 2905 2916 2920 2990 2992 2997 3019 3026", "structure_Å": "C1 0.00 0.00 2.27; H2 1.05 -0.28 2.44; H3 -0.62 -0.49 3.03; H4 -1.02 -0.02 1.16; N5 -0.10 1.49 2.33; C6 1.08 2.08 3.00; H7 1.00 3.18 2.97; H8 1.99 1.77 2.47; H9 1.13 1.74 4.05; C10 -1.33 1.90 3.06; H11 -1.25 1.59 4.12; H12 -2.21 1.43 2.61; H13 -1.44 2.99 3.00; Al(s) 0.43 -1.08 0.19; Al(s) -2.40 0.09 -0.15; Al(s) -0.37 1.97 0.24"}}, "notes": ["No barrier was sought between the gas and its adsorbed state."], "run_times": ["a search for a fragment's poses with the learned potential PET-MAD (101 atoms): 436 s on 16 vCPUs (AMD EPYC).", "a search for a step's saddles with the learned potential PET-MAD (101 atoms): 1,306 s on 16 vCPUs (AMD EPYC).", "rev-vdW-DF2 search for a saddle and its ends in our DFT code, with the learned potential PET-MAD choosing the steps (101 atoms): 1,860 s on 16 vCPUs (AMD EPYC).", "rev-vdW-DF2 relaxation of a slab in our DFT code (88 atoms): 45 s on 16 vCPUs (AMD EPYC).", "rev-vdW-DF2 single point on a slab in our DFT code, with a search for lower electronic states, 3 runs (88 to 101 atoms): 29 to 341 s each on 16 vCPUs (AMD EPYC).", "r²SCAN+rVV10 single point on a slab in our DFT code, with a search for lower electronic states, 2 runs (88 to 101 atoms): 112 to 238 s each on 16 vCPUs (AMD EPYC).", "optB88-vdW single point on a slab in our DFT code, with a search for lower electronic states, 2 runs (88 to 101 atoms): 32 to 75 s each on 16 vCPUs (AMD EPYC, Intel Xeon).", "RPBE single point on a slab in our DFT code, with a search for lower electronic states, 2 runs (88 to 101 atoms): 34 to 47 s each on 16 vCPUs (AMD EPYC).", "searches for saddles and their ends with a learned potential, and not DFT (101 atoms): 20 s on one shared H100.", "rev-vdW-DF2 force constants of an adsorbate by finite differences in our DFT code, 3 runs (101 atoms): 744 to 978 s each on 16 vCPUs (AMD EPYC)."]}